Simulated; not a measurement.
{"formula": "Ni12IrGe3", "space_group": "P4/mmm", "property": "plasma frequency and Fermi velocity", "method": {"name": "r²SCAN", "program": "The DFT code and BoltzTraP2 26.3.1", "known_error": "In our tests on 28 metals, its plasma frequencies missed the measured ones by 13% in the median and were mostly too high, most of all in the magnets Fe and FeSn, at 1.7 and 2.6 times the measured."}, "notes": ["BoltzTraP2 interpolated the bands from 735 irreducible k-points. The sums over the Fermi surface are at 300 K, without spin–orbit coupling. The plasma frequency is Drude's, unscreened. All electrons are taken to have one mean free path λ, which isn't calculated. Correlations that make electrons heavier are left out.", "These are the figures of the magnetic order that is given, and can change much with that order.", "The remaining notes are on the crystal's structure and ground state.", "The magnetic orders were compared without spin–orbit coupling, which is strong on Ir, and can change which is lowest.", "r²SCAN can give a metal moments that are too large, or that the real one lacks, and can choose the wrong order."], "caution": "The crystal's structure or ground state is in some doubt; see the notes after the results.", "values": {"plasma_frequency_eV": 2.7, "rms_fermi_velocity_1e5_m_per_s": 1.95, "resistivity_times_mean_free_path_1e-16_ohm_m2": 16.1, "lowest_plasma_frequency_eV": 2.07, "highest_plasma_frequency_eV": 2.96, "resistivity_times_mean_free_path_along_best_axis_1e-16_ohm_m2": 13.7, "resistivity_times_mean_free_path_along_worst_axis_1e-16_ohm_m2": 24.9, "spin_polarisation_of_current_percent": 27}, "structure": {"cell": {"a": 3.553, "c": 14.195}, "sites": [["Ni", "1a", 0, 0, 0], ["Ni", "1b", 0, 0, 0.5], ["Ni", "2g", 0, 0, 0.2526], ["Ni", "4i", 0, 0.5, 0.1277], ["Ni", "4i", 0, 0.5, 0.3761], ["Ir", "1c", 0.5, 0.5, 0], ["Ge", "1d", 0.5, 0.5, 0.5], ["Ge", "2h", 0.5, 0.5, 0.253]], "relaxed_in": "r²SCAN", "starting_structure": "a calculated one from the Alexandria database"}, "ground_state": {"method": "r²SCAN", "program": "dft", "energy_above_hull_meV_per_atom": 35, "magnetic_order": "ferromagnetic", "kind_of_order_is_decided_in_this_method": false}, "notes_on_the_results": {"notes": ["The plasma frequency is 2.96 eV in the ab plane and 2.07 along c, with a root mean square of 2.70.", "The resistivity times λ is 13.7 × 10⁻¹⁶ Ω m² in the ab plane and 24.9 along c, with a harmonic mean of 16.1.", "The mean plasma frequency is 2.15 eV for the majority spin and 1.62 eV for the minority spin, which add in squares. In these sums the two spins have 0.20 and 0.62 states per eV and atom, with root-mean-square velocities of 3.19 and 1.35 × 10⁵ m/s. With one relaxation time, the current's spin polarisation is 27%, in favour of the majority spin.", "The remaining notes are on the crystal's structure and ground state.", "The magnetic order is undecided, since the lowest states are too close to rank with confidence."]}, "run_times": {"this_property": ["r²SCAN single point with band energies, 13 runs (16 atoms, 1,352 k-points, spin-polarised): from 45 s (bands at 150 k-points) to 3.6 min (bands at 245 k-points) on 16 vCPUs, summing to 22 min.", "BoltzTraP2, band interpolation and Boltzmann transport, 4 runs (16 atoms, 28 bands): from 6 s (56 irreducible k-points) to 10 s (735 irreducible k-points) on 4 vCPUs (Intel Xeon), summing to 30 s.", "Together these used 5.9 vCPU-hours."]}}